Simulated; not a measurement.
{"formula": "TaSe2", "space_group": "P6_3mc", "property": "electric field gradients and quadrupole couplings", "method": {"name": "r²SCAN+rVV10", "program": "dft", "known_error": "In our tests on 74 crystals, none a known magnet or with a U, 83 quadrupole couplings lay typically 10% from the measured ones, but small ones can be far off, and in four salts with nearly degenerate d orbitals Fe's Mössbauer splittings were mostly 1.6 to 3 times too large."}, "notes": ["The gradients are for atoms at rest. Vzz is the tensor's principal value of largest size. A coupling is the size of eQVzz/h, for the isotope's tabulated quadrupole moment Q (Stone, IAEA, INDC(NDS)-0833, 2021). A site's number counts its element's sites in the structure's order.", "Spin–orbit coupling is left out, which can move the gradients at and beside Ta. In our tests it moved some heavy elements' by next to nothing, and Bi's in Bi₂Se₃ by over half.", "The gradients are those of the magnetic state, whose order, uneven filling of the orbitals or slight distortion can give a site a gradient or an asymmetry that the structure's symmetry forbids. Where it makes a site's atoms differ, the largest is given. An NQR line leaves out the hyperfine field of that order, which would split it.", "The remaining notes are on the crystal's structure and ground state.", "The magnetic orders were compared without spin–orbit coupling, which is strong on Ta, and can change which is lowest."], "caution": "Some of these results are doubtful; see the notes after them.", "structure": {"cell": {"a": 3.455, "c": 25.879}, "sites": [["Ta", "2b", "1/3", "2/3", 0], ["Ta", "2b", "1/3", "2/3", 0.2493], ["Se", "2a", 0, 0, 0.0642], ["Se", "2a", 0, 0, 0.4355], ["Se", "2b", "1/3", "2/3", 0.685], ["Se", "2b", "1/3", "2/3", 0.8136]], "relaxed_in": "r²SCAN+rVV10", "starting_structure": "a calculated one from the Materials Project"}, "values": {"sites": {"Ta1": {"Vzz_1e21_V_per_m2": -17.5, "asymmetry": 0.0, "Vzz_axis": "along c", "isotope": "181Ta", "quadrupole_coupling_size_MHz": 1342, "highest_NQR_line_MHz": 288}, "Ta2": {"Vzz_1e21_V_per_m2": -17.8, "asymmetry": 0.0, "Vzz_axis": "along c", "isotope": "181Ta", "quadrupole_coupling_size_MHz": 1361, "highest_NQR_line_MHz": 292}, "Se1": {"Vzz_1e21_V_per_m2": -5.47, "asymmetry": 0.0}, "Se2": {"Vzz_1e21_V_per_m2": -5.76, "asymmetry": 0.0}, "Se3": {"Vzz_1e21_V_per_m2": -5.66, "asymmetry": 0.0}, "Se4": {"Vzz_1e21_V_per_m2": -6.21, "asymmetry": 0.0}}}, "ground_state": {"method": "r²SCAN+rVV10", "program": "dft", "energy_above_hull_meV_per_atom": 0, "magnetic_order": "ferromagnetic", "kind_of_order_is_decided_in_this_method": false}, "notes_on_the_results": {"notes": ["By Löwdin's projections, Ta1's d orbitals hold 3.87 electrons, and dxy + dx²−y² − (dxz + dyz)/2 − dz² is −0.02, with z along the axis of Vzz; Ta2's d orbitals hold 3.87 electrons, and dxy + dx²−y² − (dxz + dyz)/2 − dz² is −0.01, with z along the axis of Vzz. These counts move charge from anions to cations, so they compare only between sites with like neighbours, and to about 0.03 electron. A positive imbalance makes Vzz more positive, but uneven p orbitals, which aren't counted, often outweigh it.", "At Se1, Se2, Se3 and Se4, a coarser mesh of k-points may change the gradient by up to a quarter, or by 0.04 × 10²¹ V/m² where it is small.", "The remaining notes are on the crystal's structure and ground state.", "The magnetic order is undecided, since the lowest states are too close to rank with confidence. DFT often gives a metal weak moments that the real one lacks, so this one's may not be real.", "Spin–orbit coupling takes the ground state's density of states at the Fermi level from 0.45 to 0.61 per eV per atom. So large a change may come from a sharp peak, and is then unreliable.", "Spin–orbit coupling takes the ground state's largest spin moment from 0.41 to 0.27 μB."]}, "run_times": {"this_property": ["r²SCAN+rVV10 single point with electric field gradients, 2 runs (12 atoms, spin-polarised): 58 s (972 k-points) and 63 s (392 k-points) on 16 vCPUs (AMD EPYC).", "r²SCAN+rVV10 single point (12 atoms, 392 k-points, spin-polarised): 64 s on 16 vCPUs (AMD EPYC).", "Together these used 49 vCPU-minutes."]}}